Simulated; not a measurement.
{"material": "amorphous Ge₁₂Sb₁₁Ga₅Te₇₂", "family": "infrared chalcogenide glasses", "design": {"base": "Te", "second": "Ge", "second_percent": 12, "third": "Sb", "third_percent": 11, "fourth": "Ga", "fourth_percent": 5}, "nominal_atomic_percent": {"Ga": 5.0, "Ge": 12.0, "Sb": 11.0, "Te": 72.0}, "method": "One cell of this glass, which learned potentials quenched from the melt and DFT then relaxed. One cell's values scatter about the glass's. The melts were cooled under a load, which was chosen to bring six trial glasses near their measured densities. So fast a quench leaves more disorder than a real glass has, and the composition may really crystallise or unmix. VASP then calculated the cells in r²SCAN+rVV10 at one k-point, without spin. A cell counts as relaxed if no force is over 0.15 eV/Å. A learned potential proposes how the ions follow a strain or a field, and directions in which it slides are pinned. That can leave one cell's modulus a fifth too high. The moduli are Voigt's averages, an upper bound. Neighbours are counted within 0.4 Å of the sum of their covalent radii but not across four-membered rings, and their means are over the atoms. The mean bond length averages each kind of bond's median. The formation energy is from the elements' crystals and molecules, whose runs had their own cutoff and k-meshes, with no correction. The electrons' responses are plain r²SCAN's. The spectrum is of independent electrons on a finer mesh, with the empty bands raised by HSE06's shift. Tauc's line is fitted where α is 100,000 to 400,000 per cm. The index is at 1550 nm, from that spectrum alone. The index leaves out the defects' absorption, below the Tauc gap or under 0.25 eV in r²SCAN. A nearly gapless cell's index can be a fifth from the others'.", "check_against_measurements": {"summary": "Against measurements on chalcogenide films and glasses, this method's mean error, and its root-mean-square error in a change, were: density 3% low and 4% (32 cases, and 1 with no value); Young's modulus 14% low and 20% (32 cases); index 7% high and 11% (18 cases); dielectric constant κ 4% high and 24% (8 cases, and 2 with no value); Tauc gap 22% low and 29% (27 cases). Over amorphous materials of all sorts, they were 1% high and 2% for 50 bond lengths, and 1% high and 13% for 53 coordination numbers. Between like materials the Tauc gap did no better than predicting no change. There were too few cases to judge dielectric constant κ. No formation energy or thermal conductivity was compared.", "properties": {"density": {"bar": "met", "least_change_taken_as_resolved": "10%"}, "Young's modulus": {"bar": "missed, with an error in a change of 20%, against a bar of 13% and 44% for predicting no change", "least_change_taken_as_resolved": "22%"}, "refractive index": {"bar": "missed, with an error in a change of 11%, against a bar of 3.5% and 22% for predicting no change", "least_change_taken_as_resolved": "13%"}, "mean bond length": {"bar": "missed, with an error in a change of 2.7% among films, against a bar of 2% and 22% for predicting no change", "least_change_taken_as_resolved": "4%"}, "mean coordination number": {"bar": "missed, with an error in a change of 13% (15% among films), against a bar of 10% and 69% for predicting no change", "least_change_taken_as_resolved": "17%"}}, "failed": {"Tauc gap, between like materials": "an error in a change of 29%, against a bar of 9% and 24% for predicting no change"}}, "atoms_in_the_cell": {"Ga": 5, "Ge": 12, "Sb": 11, "Te": 72}, "density_g_per_cm3": 5.623, "youngs_modulus_gpa": 22.463, "mean_coordination": 2.64, "mean_bond_length_angstrom": 2.755, "formation_energy_ev_per_atom": 0.006, "bulk_modulus_gpa": 17.815, "shear_modulus_gpa": 8.708, "failures": [], "structure_from_the_learned_potential": {"cubic_cell_side_angstrom": 14.945, "positions_angstrom": {"Ga": [[9.418, 10.646, 6.972], [11.812, 9.177, 9.347], [14.037, 7.85, 12.379], [1.168, 6.186, 3.971], [7.454, 10.86, 0.195]], "Ge": [[8.727, 1.729, 0.257], [6.229, 14.378, 14.942], [6.747, 1.725, 8.135], [3.549, 0.509, 9.963], [9.182, 7.338, 5.744], [14.614, 9.482, 3.42], [12.035, 14.483, 13.804], [7.955, 10.356, 4.031], [4.356, 2.643, 14.351], [14.761, 10.79, 9.822], [10.113, 5.751, 9.734], [4.406, 4.818, 4.915]], "Sb": [[0.787, 3.318, 8.688], [11.571, 2.373, 11.504], [2.335, 2.382, 2.602], [2.929, 5.562, 11.28], [10.447, 9.355, 13.655], [7.385, 13.586, 6.6], [3.193, 9.613, 12.082], [3.946, 13.473, 3.887], [4.263, 6.195, 1.066], [8.809, 3.623, 3.732], [0.685, 1.401, 13.253]], "Te": [[13.696, 2.375, 2.889], [0.22, 3.937, 11.352], [14.268, 8.125, 9.729], [11.484, 9.119, 6.792], [3.429, 8.942, 8.994], [11.065, 7.068, 0.197], [6.505, 12.439, 13.281], [9.808, 13.401, 13.053], [5.131, 7.494, 10.783], [3.908, 9.86, 14.917], [12.608, 11.082, 3.644], [8.411, 4.203, 0.999], [11.329, 1.942, 14.669], [5.009, 3.496, 1.997], [9.522, 4.466, 11.932], [3.826, 14.61, 0.958], [7.072, 10.232, 10.163], [8.244, 14.56, 1.714], [14.84, 0.61, 8.622], [5.09, 4.993, 13.147], [14.682, 11.682, 7.311], [3.602, 3.026, 9.18], [9.854, 8.145, 10.662], [1.987, 0.256, 4.841], [12.554, 14.815, 5.496], [12.298, 11.579, 10.451], [14.482, 5.702, 1.925], [8.979, 0.919, 7.023], [4.355, 12.091, 6.537], [10.013, 11.304, 0.739], [11.787, 2.579, 8.608], [12.618, 5.821, 13.193], [9.742, 0.32, 10.89], [3.129, 0.021, 12.5], [1.581, 7.342, 13.154], [12.945, 3.876, 5.176], [7.168, 9.301, 6.306], [12.002, 13.037, 8.0], [14.622, 7.809, 5.368], [13.145, 13.112, 0.729], [2.189, 14.032, 8.304], [11.429, 0.803, 3.089], [6.172, 0.372, 4.382], [8.298, 5.18, 7.926], [13.686, 14.855, 11.774], [9.413, 12.426, 4.903], [1.236, 11.775, 11.759], [4.772, 1.823, 6.35], [6.731, 1.546, 13.392], [13.156, 10.14, 13.281], [6.048, 14.689, 9.734], [2.188, 10.326, 6.347], [7.225, 3.53, 9.943], [1.406, 4.317, 0.41], [0.087, 8.44, 1.066], [3.532, 7.256, 3.705], [4.76, 5.856, 7.374], [11.029, 5.394, 3.978], [1.863, 11.01, 3.346], [1.641, 3.833, 5.011], [12.427, 5.272, 8.644], [0.21, 0.047, 0.925], [6.896, 7.226, 1.65], [2.148, 6.436, 8.033], [9.796, 8.651, 3.368], [6.084, 11.126, 2.442], [7.022, 8.521, 14.048], [7.116, 5.758, 4.48], [4.59, 11.501, 10.187], [8.891, 12.114, 9.058], [14.519, 13.162, 4.305], [1.455, 11.159, 0.46]]}}, "structure_relaxed_by_dft": {"cubic_cell_side_angstrom": 15.137, "positions_angstrom": {"Ga": [[9.566, 10.775, 7.092], [11.893, 9.188, 9.605], [14.315, 7.908, 12.648], [1.278, 6.379, 3.977], [7.56, 10.861, 0.084]], "Ge": [[8.905, 1.57, 0.489], [6.41, 14.389, 15.089], [6.873, 1.512, 8.174], [3.564, 0.641, 10.013], [9.28, 7.434, 5.831], [14.859, 9.724, 3.551], [12.195, 14.639, 14.012], [8.181, 10.439, 4.014], [4.539, 2.406, 14.548], [14.945, 10.769, 10.017], [10.054, 5.753, 9.904], [4.536, 5.082, 4.831]], "Sb": [[0.757, 3.351, 8.749], [11.544, 2.431, 11.634], [2.203, 2.548, 2.598], [2.854, 5.595, 11.279], [10.513, 9.284, 13.797], [7.543, 13.717, 6.388], [3.334, 9.837, 12.321], [4.131, 13.695, 3.852], [4.391, 6.229, 0.894], [8.947, 3.678, 4.144], [0.631, 1.491, 13.513]], "Te": [[13.688, 2.598, 3.116], [0.294, 4.004, 11.495], [14.375, 8.11, 9.98], [11.634, 9.208, 7.034], [3.252, 9.118, 9.11], [11.286, 7.035, 0.154], [6.638, 12.499, 13.348], [9.974, 13.56, 13.18], [5.198, 7.594, 10.613], [3.745, 10.469, 0.023], [12.833, 11.316, 3.854], [8.468, 3.969, 1.387], [11.38, 1.91, 14.857], [4.931, 3.553, 2.03], [9.576, 4.492, 12.124], [4.034, 14.736, 0.961], [7.024, 10.264, 10.048], [8.395, 14.44, 1.711], [15.033, 0.639, 8.749], [4.931, 4.733, 13.134], [14.861, 11.761, 7.531], [3.556, 3.123, 9.12], [9.792, 8.184, 10.771], [2.15, 0.298, 4.783], [12.327, 15.014, 5.714], [12.491, 11.531, 10.838], [14.67, 6.021, 2.026], [9.179, 0.747, 7.164], [4.503, 12.263, 6.588], [10.124, 11.289, 0.662], [11.834, 2.672, 8.753], [12.925, 5.858, 13.383], [10.023, 0.139, 10.886], [3.142, 0.333, 12.575], [1.753, 7.533, 13.292], [13.084, 4.103, 5.402], [7.312, 9.473, 6.306], [12.468, 13.035, 8.287], [15.098, 8.047, 5.512], [13.251, 13.373, 0.862], [2.167, 14.238, 8.438], [11.445, 1.028, 3.33], [6.413, 0.425, 4.297], [8.264, 5.238, 8.052], [13.89, 15.095, 12.041], [9.673, 12.484, 4.917], [1.308, 11.816, 11.904], [4.964, 1.713, 6.369], [7.05, 1.457, 13.689], [13.292, 10.194, 13.466], [6.063, 14.978, 10.067], [2.58, 10.252, 6.258], [7.154, 3.415, 9.845], [1.355, 4.656, 0.475], [0.211, 8.817, 1.134], [3.663, 7.378, 3.504], [4.795, 6.114, 7.313], [11.155, 5.497, 4.063], [1.729, 11.49, 3.643], [1.721, 3.988, 5.012], [12.418, 5.367, 8.857], [0.048, 0.235, 0.996], [7.079, 7.193, 1.394], [2.161, 6.508, 8.059], [10.006, 8.66, 3.464], [6.279, 11.169, 2.399], [7.164, 8.539, 14.054], [7.216, 5.987, 4.443], [4.605, 11.659, 9.954], [8.847, 12.265, 9.123], [14.542, 13.536, 4.579], [1.319, 11.586, 0.585]]}}, "run_times": ["melt and quench on a learned NEP in LAMMPS, and an anneal on PET-MAD-S 1.6, 6 runs (100 atoms): 866 to 1,266 s each on 4 vCPUs (AMD EPYC).", "r²SCAN+rVV10 relaxation in VASP, 6 runs (100 atoms): 661 to 2,777 s each on 16 vCPUs (AMD EPYC).", "a step, with no result, 4 runs: 60 to 6,727 s each on 16 vCPUs (AMD EPYC, Intel Xeon).", "r²SCAN+rVV10 elastic constants in VASP, 6 runs (100 atoms): 739 to 1,641 s each on 16 vCPUs (AMD EPYC, Intel Xeon).", "HSE06 levels in VASP, 4 runs (100 atoms): 243 to 459 s each on 16 vCPUs (AMD EPYC).", "r²SCAN optical spectrum in VASP, 4 runs (100 atoms): 537 to 1,107 s each on 16 vCPUs (AMD EPYC)."]}